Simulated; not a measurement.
{"formula": "SrCa2Se3", "space_group": "Immm", "property": "effective masses", "method": {"name": "r²SCAN+rVV10 without spin–orbit coupling or phonons, as the bare bands' conductivity masses, averaged over each edge's carriers at 300 K", "program": "The DFT code and BoltzTraP2 26.3.1", "known_error": "In our tests against HSE06 with spin–orbit coupling, r²SCAN's mean masses were 8% off for the electrons of 12 semiconductors and 13% off for the holes of nine, which were mostly too light."}, "notes": ["A carrier's mass is the harmonic mean over directions.", "The distance to the next band is the least at one k-point, among the states within 0.1 eV of the edge.", "Coordinates of k are in the reciprocal axes of the conventional cell.", "The remaining notes are on the crystal's structure and ground state.", "The gap in r²SCAN+rVV10 is typically 20 to 30% too narrow, by our tests."], "caution": "The crystal's structure or ground state is in some doubt; see the notes after the results.", "structure": {"cell": {"a": 4.253, "b": 6.04, "c": 12.774}, "sites": [["Sr", "2a", 0, 0, 0], ["Ca", "4i", 0, 0, 0.3337], ["Se", "2d", 0.5, 0, 0.5], ["Se", "4j", 0.5, 0, 0.174]], "relaxed_in": "r²SCAN+rVV10", "starting_structure": "a calculated one from the Alexandria database"}, "values": {"electron_mass_mₑ": 0.4, "electron_masses_by_direction_mₑ": {"along a": 0.39, "along b": 0.4, "along c": 0.4}, "electron_density_of_states_mass_mₑ": 1.0, "effective_density_of_conduction_states_at_300_K_per_cm3": 2.5e+19, "conduction_bottom_at": "zone-boundary point k = (0, 0, 1)", "distance_to_the_next_conduction_band_eV": 0.64, "hole_mass_mₑ": 0.77, "hole_masses_by_direction_mₑ": {"along b": 0.69, "along a": 0.81, "along c": 0.82}, "hole_density_of_states_mass_mₑ": 1.3, "effective_density_of_valence_states_at_300_K_per_cm3": 3.6e+19, "valence_top_at": "Γ", "distance_to_the_next_valence_band_eV": 0.0}, "ground_state": {"method": "r²SCAN+rVV10", "program": "dft", "energy_above_hull_meV_per_atom": 15, "magnetic_order": "none"}, "notes_on_the_results": {"notes": ["The remaining notes are on the crystal's structure and ground state.", "Another structure of this formula, one from OQMD in space group P-3m1, lies 5 meV per atom below the crystal."]}, "run_times": {"this_property": ["r²SCAN+rVV10 single point with band energies (6 atoms, 72 k-points, bands at 65 k-points): 10 s on 4 vCPUs (AMD EPYC).", "r²SCAN+rVV10 single point with band energies, 5 runs (6 atoms, 72 k-points): from 7 s (bands at 250 k-points) to 13 s (bands at 226 k-points) on 16 vCPUs (AMD EPYC), summing to 41 s.", "BoltzTraP2, band interpolation and Boltzmann transport (6 atoms, 5 bands, 759 irreducible k-points): 25 s on 4 vCPUs (Intel Xeon).", "Together these used 13 vCPU-minutes."]}}